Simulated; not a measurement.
{"formula": "BaGeO3", "space_group": "P2_12_12_1", "property": "point defect", "of": {"defect": "N on O's site", "site": ["O", "4a", 0.2099, 0.2865, 0.9492]}, "method": {"name": "r²SCAN supercell at one k-point, searched from several starting structures in PBEsol, corrected for its size, and set against HSE06's band edges", "program": "VASP 6.6.1, with our DFT code for the band edges and the permittivity, our DFT code for the search for higher spins, and pydefect 0.10.1 for the correction", "known_error": "Twenty-four acceptors' levels were 0.26 eV from measured ones on average, and mostly too deep; formation energies were 0.5 eV off for Schottky and Frenkel pairs, nearly all in halides, and a like calculation of neutral oxygen vacancies was 0.8 eV off."}, "notes": ["The remaining notes are on the crystal's structure and ground state.", "A real form can lie above another if it is made at high pressure or temperature. DFT can also misrank two forms, as r²SCAN puts rutile above anatase, and hcp Co above bcc.", "The gap in r²SCAN is typically 20 to 30% too narrow, by our tests."], "caution": "Some of these results are doubtful; see the notes after them.", "structure": {"cell": {"a": 4.625, "b": 5.735, "c": 12.875}, "sites": [["Ba", "4a", 0.2237, 0.1828, 0.3606], ["Ge", "4a", 0.1742, 0.8074, 0.5762], ["O", "4a", 0.2099, 0.2865, 0.9492], ["O", "4a", 0.2368, 0.1026, 0.5884], ["O", "4a", 0.2443, 0.6156, 0.6757]], "relaxed_in": "r²SCAN", "starting_structure": "a calculated one from the Materials Project"}, "values": {"host_band_gap_eV": 5.49, "stable_charges": null, "transition_levels": [{"charges": "+2/+1", "above_valence_band_eV": null, "below_conduction_band_eV": null}, {"charges": "+1/0", "above_valence_band_eV": 1.64, "below_conduction_band_eV": 3.85}, {"charges": "0/-1", "above_valence_band_eV": 2.31, "below_conduction_band_eV": 3.17}], "formation_energy_with_fermi_level_at_valence_band_top_eV": {"+2": null, "+1": null, "0": 2.89, "-1": 5.2}, "formation_energy_with_fermi_level_in_mid_gap_eV": 2.46, "growth_for_these_energies": {"favours_the_defect": "most", "chemical_potentials_from_elements_at_0_K_eV": {"N": -1.03, "O": -2.92}, "in_equilibrium_with": ["elemental Ge", "N₂ gas at 1000 K and 1 bar", "solid Ba₂GeO₄ from the Materials Project"]}, "unpaired_electrons": {"+2": null, "+1": null, "0": 1, "-1": 0}, "capture_of_a_carrier": {"charge_before": 0, "captures": "electron", "zero_phonon_line_eV": 3.17, "relaxation_energy_eV": 1.21, "mean_phonon_energy_meV": 56, "huang_rhys_factor": null, "classical_barrier_to_nonradiative_capture_eV": null, "emission_peak_if_radiative_eV": 1.96, "emission_width_at_300_K_eV": 0.69}}, "ground_state": {"method": "r²SCAN", "program": "our DFT code", "energy_above_hull_meV_per_atom": 15, "magnetic_order": "none"}, "notes_on_the_results": {"notes": ["Charges from +3 to −1 were calculated, in a supercell of 80 atoms whose images lie 10.9 Å apart. There, at one mean-value k-point, away from Γ, VASP relaxed 16 defect structures with PBEsol, and then, with r²SCAN, the best at each charge that the defect held. A relaxation stops, often at its first step in the second functional, once it is predicted to gain under 4 meV more in the first or 8 meV in the second, and that gain is counted. One that runs out of steps may have up to 50 meV left. The size correction (after Kumagai and Oba) uses a static permittivity of 10.2 to 11.7 by axis. Of three sites it is on the one that is lowest at a charge of −1, by 0.97 and 1.08 eV in PBEsol. Its other charges were started only there, and on another site its levels may differ.", "Aligned by the mean electrostatic potential, HSE06's valence-band top lies 0.80 eV below r²SCAN's, and its conduction-band bottom 0.34 eV above r²SCAN's, whose gap is 4.35 eV with the supercell's settings. Unless it is said below, a deep level stays put while those edges move, so its depth changes by that edge's shift.", "At a charge of −1, it has 2 Ge at 1.82 Å, where O had 2 Ge at 1.81 Å. At a charge of 0, with one unpaired electron and 72% of the atoms' spin on one N, it has 2 Ge at 1.88 Å, where O had 2 Ge at 1.81 Å. At a charge of +1, it has 1 O at 1.52 Å and 2 Ge at 1.92 Å, where O had 2 Ge at 1.81 Å, and lies 0.3 Å off the site, and one O atom has moved 1.4 Å towards the defect's site. At a charge of +2, with one unpaired electron and 80% of the atoms' spin on one N and one O, it has 1 O at 1.36 Å and 2 Ge at 1.96 Å, where O had 2 Ge at 1.81 Å, and lies 0.3 Å off the site, and one O atom has moved 1.6 Å towards the defect's site.", "Where a closed shell's last filled and first empty orbitals lay close in energy and were at least partly localised, our DFT code relaxed it in r²SCAN both without spin and as a triplet. For the charge of +3, where they lay 0.06 eV apart, the triplet puts a hole into the valence band, and so isn't counted as a state of the defect; its total energy is 0.16 eV lower than the closed shell's. With the true, wider gap the defect might hold such a triplet, so the spin at +3 is unsure in r²SCAN. No state with opposed spins and no net moment was sought.", "At a charge of 0 the defect can capture an electron from the conduction-band bottom, which frees 3.17 eV. The atoms then move, by 3.5 amu^½ Å in mass-weighted distance, and give 1.21 eV to phonons, so the emission peaks at 1.96 eV. Of that relaxation, 0.40 eV is the correction for the cell's size, mostly for the ions' polarisation beyond it. The motion and its forces are only those within the cell. By the forces that set off that motion, the phonons' mean energy is 56 meV. That makes the band 0.62 eV wide at half its height in the cold, and 0.69 eV at 300 K. The classical barrier to capture and the Huang–Rhys factor are too sensitive to the small forces that were left on the initial structure to be given. Any error in HSE06's gap passes into these energies. Stiff modes rule the phonons' mean energy, so a Huang–Rhys factor made from it would be a lower bound. The electron is taken from its band's edge, though by this method it first traps itself in this crystal, by perhaps 0.24 eV, which would lower the zero-phonon line by as much. In our tests in GaN, this method's emission peaks were 0.15 to 0.9 eV too low.", "This method gives each carrier all of its band edge's move from r²SCAN to HSE06, or none of it, though a carrier may really take a part. Carriers that several atoms near the defect share are given none, which may leave the calculated state too low at a charge of +3 and +2. So the energy at a charge of +3 turns on that, and isn't settled.", "N₂ and O₂ are taken as no richer than at 1000 K and 1 bar, and all else is at 0 K. With the Fermi level less than 0.29 eV below the conduction-band bottom its energy is below zero, so it would form until it had pushed the Fermi level back.", "Only the nearest neighbours are listed, so longer bonds may be left out. HSE06 often makes so wide a gap too narrow, by a few tenths of an eV or, in the widest, by over 2 eV, so levels may lie further from one edge or both than is given, and one just inside the true gap may be missed. The edges' error also passes into the formation energies of charged states, and of those with a shallow or localised carrier.", "With two or more holes, this defect may have a lower structure than the search found, since the atoms around it can then bond or move in more ways than were tried. So the values that this is likeliest to change aren't given, and the others are for the structures that were found.", "The remaining notes are on the crystal's structure and ground state.", "The crystal lies 15 meV per atom above another structure of this formula, one from OQMD in space group C2/c."]}, "run_times": {"this_property": ["Our DFT code, r²SCAN single point (20 atoms, 24 k-points): 19 s on 4 vCPUs (Intel Xeon 6975P-C).", "Our DFT code, HSE06 single point with band energies (20 atoms, 18 k-points, bands at 2 k-points): 2.7 min on 16 vCPUs (Intel Xeon).", "Our DFT code, r²SCAN single point with band energies (20 atoms, 64 k-points, bands at 4 k-points): 25 s on 4 vCPUs (Intel Xeon 6975P-C).", "Our DFT code, r²SCAN DFPT Γ-point phonons, permittivity and Born charges with their ground state (20 atoms, 24 k-points, further k-points of its own for the field's response): 7.3 min on 4 vCPUs (Intel Xeon Platinum 8259CL).", "pydefect, finite-size charge corrections, 20 runs: 2 to 4 s each on 4 vCPUs, summing to 49 s.", "Our DFT code, r²SCAN relaxation of a supercell's atoms, to compare its spins, 2 runs (80 atoms, 1 k-point): 5.5 min (7 steps) and 7.4 min (spin-polarised, 6 steps) on 4 vCPUs (Intel Xeon).", "Its runs, timed or not, include those on the perfect crystal, and any on an element, but not those behind its hull of competing phases."]}}